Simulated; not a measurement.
{"formula": "WS2", "space_group": "P6_3/mmc", "property": "point defect", "of": {"defect": "interstitial Cu"}, "method": {"name": "r²SCAN+rVV10 supercell at one k-point, searched from several starting structures in PBEsol, corrected for its size, and set against HSE06's band edges, with the energies of the states that are stable or nearly so from a larger supercell of 114 atoms", "program": "VASP 6.6.1, with our DFT code for the band edges and the permittivity, and pydefect 0.10.1 for the correction", "known_error": "Twenty-nine levels of Ti to Cu, nearly all in tetrahedral semiconductors, were 0.2 eV from measured ones on average, but both in gaps of over 3.5 eV were 0.8 too high; formation energies were 0.5 eV off for Schottky and Frenkel pairs, nearly all in halides, and a like calculation of neutral oxygen vacancies was 0.8 eV off; those tests had no larger supercell."}, "notes": ["Charges from +3 to −1 were calculated, in a supercell of 54 atoms whose images lie 9.5 Å apart. There, at one mean-value k-point, away from Γ, VASP relaxed 13 defect structures with PBEsol, and then, with r²SCAN+rVV10, the best at each charge that the defect held. A relaxation stops, often at its first step in the second functional, once it is predicted to gain under 4 meV more in the first or 8 meV in the second, and that gain is counted. One that runs out of steps may have up to 50 meV left. The size correction (after Kumagai and Oba) uses a static permittivity of 5.4 to 13.3 by axis.", "Where Cu has a partly filled d or f shell, its levels are less sure, since r²SCAN misplaces such a shell.", "Only its likeliest places were calculated, so a lower one may have been missed. Only the nearest neighbours are listed, so longer bonds may be left out.", "The remaining notes are on the crystal's structure and ground state.", "The gap in r²SCAN+rVV10 is typically 20 to 30% too narrow, by our tests."], "structure": {"cell": {"a": 3.17, "c": 12.492}, "sites": [["W", "2c", "1/3", "2/3", 0.25], ["S", "4f", "1/3", "2/3", 0.6249]], "relaxed_in": "r²SCAN+rVV10", "starting_structure": "a measured one from the Crystallography Open Database"}, "values": {"host_band_gap_eV": 1.58, "stable_charges": [1, 0], "transition_levels": [{"charges": "+1/0", "above_valence_band_eV": 1.5, "below_conduction_band_eV": 0.08, "kind": "shallow donor"}], "formation_energy_with_fermi_level_at_valence_band_top_eV": {"+1": 0.46, "0": 1.96, "-1": 3.84}, "formation_energy_with_fermi_level_in_mid_gap_eV": 1.25, "growth_for_these_energies": {"favours_the_defect": "most", "chemical_potentials_from_elements_at_0_K_eV": {"Cu": 0.0}, "in_equilibrium_with": ["elemental Cu"]}}, "ground_state": {"method": "r²SCAN+rVV10", "program": "our DFT code", "energy_above_hull_meV_per_atom": 0, "magnetic_order": "none"}, "notes_on_the_results": {"notes": ["Aligned by the mean electrostatic potential, HSE06's valence-band top lies 0.23 eV below r²SCAN+rVV10's, and its conduction-band bottom 0.20 eV above r²SCAN+rVV10's, whose gap is 1.15 eV with the supercell's settings. These values leave out spin–orbit coupling, which narrows the ground state's gap by 0.05 eV. Unless it is said below, a deep level stays put while those edges move, so its depth changes by that edge's shift.", "With r²SCAN+rVV10, VASP also relaxed the states that are stable or nearly so in a larger supercell, of 114 atoms whose images lie 13.8 Å apart, and corrected them likewise. That changed their energies by +0.05 eV at +1 and −0.05 eV at 0. The results include those changes, while the structures and any other state's energy are the first cell's. Counting from the valence-band top, the first cell alone gave (+1/0) shallow, about 0.076 eV from the conduction-band bottom by a hydrogen-like model.", "The level (+1/0) is shallow: no deeper state of its electron was found by a search that began in PBEsol, and a hydrogen-like model with a calculated band mass of 0.55 free-electron masses binds it by roughly 0.076 eV. No negative state was found to be stable in the gap (though the crossing (+1/−1) lies only 0.11 eV inside the conduction band).", "At a charge of +1, it has 4 S at 2.13 to 2.26 Å.", "At a charge of −1 it or the atoms near it can rearrange, but the best such structure that was found misses being stable by 0.30 eV where it comes nearest: it has 6 S at 2.39 to 2.43 Å.", "The functionals r²SCAN+rVV10 and HSE06 agree that this defect can turn positive (a donor level), and that it is stable at a charge of +1 and 0. A level counts here however deep it is, and needn't dope the crystal. The one level that can be compared is (+1/0): r²SCAN+rVV10 and HSE06 make it shallow by the same hydrogen-like model, and differ by under 1% of the gap. These results aren't independent: the hybrid starts from r²SCAN+rVV10's structures and spins and tries no other charge, and r²SCAN+rVV10 takes HSE06's band edges. The defect wasn't calculated in DD-RSH-CAM.", "Across a series of dopants between the atoms in this crystal, r²SCAN+rVV10, HSE06 and DD-RSH-CAM only partly agree on the trend of the levels that all three give as values. Among 6 dopants, 10 pairs of those levels have the same charges and lie at least 5% of the gap apart in some functional, and all three put 7 of these pairs in the same order. That leaves out any level that one of them doesn't settle, on which they may agree less. On whether a dopant can turn positive, negative, both or neither anywhere in the gap, they agree for 10 of the 11 whose stable charges all three give."]}, "run_times": {"this_property": ["Our DFT code, r²SCAN single point, 2 runs (6 atoms): 5 s (98 k-points) and 5 s (432 k-points) on 4 vCPUs (AMD EPYC).", "Our DFT code, r²SCAN single point with band energies, 4 runs (6 atoms): from 4 s (98 k-points, bands at 7 k-points) to 5 s (98 k-points, bands at 21 k-points) on 4 vCPUs (AMD EPYC), summing to 18 s.", "Our DFT code, HSE06 single point with band energies (6 atoms, 243 k-points, bands at 4 k-points): 33 s on 16 vCPUs (AMD EPYC).", "Our DFT code, r²SCAN DFPT Γ-point phonons, permittivity and Born charges with their ground state (6 atoms, 243 k-points, further k-points of its own for the field's response): 18 s on 16 vCPUs (AMD EPYC).", "pydefect, finite-size charge corrections, 14 runs: 2 to 3 s each on 4 vCPUs (AMD EPYC), summing to 37 s.", "Its runs, timed or not, include those on the perfect crystal, and any on an element, but not those behind its hull of competing phases."]}}